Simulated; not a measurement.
{"formula": "BiB3O6", "space_group": "C2", "property": "relaxed structure and ground state", "method": {"name": "PBE+D3", "program": "dft", "in_general": "The crystal is relaxed with density functional theory in a plane-wave PAW code, using PBE+D3, with spin. That is PBE, a GGA functional, with the D3(BJ) correction for dispersion forces. DFT starts from a learned potential's guess (PET-MAD or PET-OMat) where that lies near the starting structure, and from the starting structure too where the guess goes far. A few collinear magnetic orders are tried wherever a moment survives, and the relaxation keeps the starting symmetry unless such an order lowers it. All this is at 0 K, for perfectly ordered crystals, without zero-point energy, spin–orbit coupling or a Hubbard U.", "caveats": ["Spin–orbit coupling, which is left out, may narrow this gap. In our tests on 266 insulators with bismuth, pooled over methods from PBE and r²SCAN to hybrids and G₀W₀, it took 0.45 eV off the gap in the median, and up to 1.7."]}, "structure": {"cell": {"a": 7.124, "b": 5.09, "c": 6.572, "beta": 105.14}, "sites": [["Bi", "2a", 0, 0, 0], ["B", "2b", 0, 0.7108, 0.5], ["B", "4c", 0.2489, 0.5563, 0.3054], ["O", "4c", 0.0928, 0.886, 0.6826], ["O", "4c", 0.147, 0.5441, 0.4512], ["O", "4c", 0.2116, 0.7027, 0.1235]], "relaxed_in": "PBE+D3", "starting_structure": "a measured one from the Crystallography Open Database", "before_relaxation": {"space_group": "C2", "cell": {"a": 7.116, "b": 4.993, "c": 6.508, "beta": 105.62}, "sites": [["Bi", "2a", 0, 0, 0], ["B", "2b", 0, 0.709, 0.5], ["B", "4c", 0.248, 0.556, 0.306], ["O", "4c", 0.092, 0.885, 0.684], ["O", "4c", 0.146, 0.541, 0.451], ["O", "4c", 0.208, 0.706, 0.124]]}}, "values": {"volume_Å3_per_atom": 11.5, "density_g_per_cm3": 4.87, "formation_energy_eV_per_atom": -2.166, "band_gap_eV": 3.86, "least_direct_gap_eV": 4.32, "magnetic_order": "none"}, "measured": ["Measured at an unlisted temperature: a = 7.116 Å, b = 4.993 Å, c = 6.508 Å and β = 105.62° (Acta Crystallographica C 40, 343, 1984; COD 2018871). The relaxed volume is 3.3% larger. In the measured cell, the relaxed fractional coordinates put every atom within 0.04 Å of its measured place."], "notes_on_the_results": {"notes": ["Relaxed BiB₃O₆: space group C2, 10 atoms in the primitive cell, 11.50 Å³ per atom, 4.87 g/cm³", "Neighbours: Bi has 6 O (2 at 2.14, 2 at 2.42 and 2 at 2.61 Å, the nearest two 90° apart). B1 has 4 O (2 at 1.45 and 2 at 1.50 Å). B2 has 3 O (1 at 1.35, 1 at 1.37 and 1 at 1.41 Å). O1 has 2 B at 1.41 and 1.50 Å (126° apart) and 1 Bi at 2.42 Å. O2 has 2 B at 1.35 and 1.45 Å (133° apart). O3 has 1 B at 1.37 Å and 2 Bi at 2.14 and 2.61 Å.", "Formation energy: −2.166 eV per atom, from rhombohedral Bi (space group R-3m), α-rhombohedral B (space group R-3m) and O₂ molecules.", "Magnetism: no moments survive from a start with parallel spins.", "Band gap (PBE+D3): 3.86 eV, indirect, from the zone-boundary point k = (1, 0, −0.5) to the zone-boundary point k = (0, 0, 0.5). The least direct gap is 4.32 eV, at the zone-boundary point k = (0, 0, 0.5). Spin–orbit coupling, which is left out, may narrow this gap. In our tests on 266 insulators with bismuth, pooled over methods from PBE and r²SCAN to hybrids and G₀W₀, it took 0.45 eV off the gap in the median, and up to 1.7. Here k is in the reciprocal axes of the conventional cell."]}, "run_times": {"this_calculation": ["PBE+D3 single point, 2 runs (10 atoms): 9 s (96 k-points, spin-polarised) and 9 s (384 k-points) on 4 vCPUs (AMD EPYC).", "PBE+D3 relaxation (10 atoms, 96 k-points, 9 steps): 25 s on 4 vCPUs (AMD EPYC).", "PBE+D3 single point with band energies, 3 runs (10 atoms, 96 k-points): from 3 s (bands at 22 k-points) to 11 s (bands at 163 k-points) on 4 vCPUs (AMD EPYC), summing to 19 s.", "s-dftd3, D3 dispersion energies at several volumes (10 atoms): 1 s on 4 vCPUs (AMD EPYC).", "Together these used 4.2 vCPU-minutes."]}}